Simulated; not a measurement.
{"formula": "TiPt2Au", "space_group": "P4/mmm", "property": "Mössbauer parameters", "of": {"nucleus": "197Au"}, "method": {"name": "r²SCAN", "program": "dft", "known_error": "Those of linear gold(I) were 11 to 38% too small, and those of square-planar gold(III) up to 1.9 mm/s off, most of all where the measured one is near zero."}, "notes": ["Spin–orbit coupling is left out, which can move the gradients at and beside Pt and Au. In our tests it moved some heavy elements' by next to nothing, and Bi's in Bi₂Se₃ by over half."], "structure": {"cell": {"a": 3.357, "c": 5.66}, "sites": [["Ti", "1a", 0, 0, 0], ["Pt", "2h", 0.5, 0.5, 0.2396], ["Au", "1b", 0, 0, 0.5]], "relaxed_in": "r²SCAN", "starting_structure": "a calculated one from the Alexandria database"}, "values": {"sites": {"Au": {"isomer_shift_mm_per_s": null, "quadrupole_splitting_mm_per_s": 1.55, "Vzz_1e21_V_per_m2": 14.6, "asymmetry": 0, "Vzz_axis": "along c (towards a neighbouring Ti)"}}}, "ground_state": {"method": "r²SCAN", "program": "dft", "energy_above_hull_meV_per_atom": 65, "magnetic_order": "none"}, "notes_on_the_results": {"notes": ["The parameters are for atoms at rest. Velocities are for the γ ray of 77.3 keV. The splitting has the sign of eQVzz, for the ground level's tabulated quadrupole moment Q of +547 mb (Stone, IAEA, INDC(NDS)-0833, 2021).", "At Au the isomer shift comes out as +1.74 mm/s.", "By Löwdin's projections in the DFT code, Au's d orbitals hold 9.67 electrons, and dxy + dx²−y² − (dxz + dyz)/2 − dz² is +0.08, with z along the axis of Vzz. These counts move charge from anions to cations, so they compare only between sites with like neighbours, and to about 0.03 electron. A positive imbalance makes Vzz more positive, but uneven p orbitals, which aren't counted, often outweigh it.", "The isomer shift is against a source in Pt, from the density at the nucleus by a straight line that is fitted to the measured shifts of 12 sites. It misses those by nearly a fifth of their range, so the shift isn't given as a value."]}, "run_times": {"this_property": ["r²SCAN single point with electric field gradients (4 atoms, 16,128 k-points): 64 s on 4 vCPUs (Intel Xeon).", "r²SCAN single point with electric field gradients on a coarser k-mesh as a check (4 atoms, 5,780 k-points): 77 s on 4 vCPUs (Intel Xeon).", "r²SCAN single point (4 atoms, 3,136 k-points): 20 s on 4 vCPUs (Intel Xeon).", "Together these used 11 vCPU-minutes."]}}